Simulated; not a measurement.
{"formula": "Rh3SnB", "space_group": "I4/mcm", "property": "electric field gradients and quadrupole couplings", "method": {"name": "r²SCAN", "program": "dft", "known_error": "In our tests on 74 crystals, 83 quadrupole couplings of various elements lay typically 10% from the measured ones, and within 25% four times in five, though small ones can be far off."}, "notes": ["The gradients are for atoms at rest. Vzz is the tensor's principal value of largest size. A coupling is the size of eQVzz/h, for the isotope's tabulated quadrupole moment Q (Stone, IAEA, INDC(NDS)-0833, 2021). A site's number counts its element's sites in the structure's order.", "Spin–orbit coupling is left out, which can move the gradients at and beside Sn. In our tests it moved some heavy elements' by next to nothing, and Bi's in Bi₂Se₃ by over half."], "caution": "Some of these results are doubtful; see the notes after them.", "structure": {"cell": {"a": 5.73, "c": 8.48}, "sites": [["Rh", "4a", 0, 0, 0.25], ["Rh", "8h", 0.193, 0.693, 0], ["Sn", "4b", 0, 0.5, 0.25], ["B", "4c", 0, 0, 0]], "relaxed_in": "r²SCAN", "starting_structure": "a calculated one from the Alexandria database"}, "values": {"sites": {"Rh1": {"Vzz_1e21_V_per_m2": -3.61, "asymmetry": 0.0}, "Rh2": {"Vzz_1e21_V_per_m2": 3.99, "asymmetry": 0.7}, "Sn": {"Vzz_1e21_V_per_m2": -10.6, "asymmetry": 0.0}, "B": {"Vzz_1e21_V_per_m2": 0.21, "asymmetry": 0.0, "Vzz_axis": "along c (towards a neighbouring Rh)", "isotope": "11B", "quadrupole_coupling_size_MHz": 0.208, "highest_NQR_line_MHz": 0.104}}}, "ground_state": {"method": "r²SCAN", "program": "dft", "energy_above_hull_meV_per_atom": 0, "magnetic_order": "none"}, "notes_on_the_results": {"notes": ["By Löwdin's projections, B's p orbital along the axis of Vzz holds 0.82 electrons, and the two across it 0.83 each on average. These counts move charge from anions to cations, so they compare only between sites with like neighbours, and to about 0.03 electron. In our tests an imbalance of under 0.2 electron followed the gradient poorly.", "At Rh1, Rh2 and Sn, a coarser mesh of k-points may change the gradient by up to a quarter, or by 0.04 × 10²¹ V/m² where it is small."]}, "run_times": {"this_property": ["r²SCAN single point with electric field gradients (10 atoms, 14×14×14 k-mesh): 21 s on 16 vCPUs (AMD EPYC).", "r²SCAN single point with electric field gradients (10 atoms, 11×11×11 k-mesh): 25 s on 4 vCPUs (AMD EPYC).", "r²SCAN single point (10 atoms, 576 k-points): 13 s on 4 vCPUs (AMD EPYC).", "Together these used 8.1 vCPU-minutes."]}}